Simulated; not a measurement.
{"stack_from_the_bottom_up": "Mo(110) | about 7.5 Cl atoms per nm² | Mo(110)", "subject": "The electrical resistance and the adhesion of a join that holds foreign atoms, such as an etch, a precursor or the air leaves, as at the floor of a via in a chip's wiring.", "series": ["Conductors on both sides of about 7.5 Cl atoms per nm² (what changes is the conductor)", "Mo(110) | about 7.5 Cl atoms per nm² | another conductor (what changes is that conductor, and with it the match of the lattices)", "Cl between two crystals of Mo(110) (what changes is its amount)", "About 7.5 foreign atoms per nm² between two crystals of Mo(110) (what changes is their element)"], "method": {"structure": "Plane-wave PAW r²SCAN in our DFT code, at 0 K, with a smooth cutoff centred on 450 eV and no spin–orbit coupling. The slab has 80 atoms and 56 Å², with vacuum beyond it and a dipole correction. Its crystals share one plane lattice, at which each bulk was relaxed along the normal. Each lead's outer planes keep that bulk's spacing, and the upper ones move as one block. The rest was relaxed with 14 k-points in the plane and 0.2 eV of Gaussian smearing, without spin.", "search": "The learned potentials PET-MAD-XS and PET-MAD proposed forms, in 1,305 relaxations and short anneals. Those varied each crystal's translation and twin, the foreign atoms' places, and the number of each lead's atoms at its face (by whole formula units), which come from or go to its bulk. 3 of 4 independent searches ended within 0.01 J/m² of PET-MAD's lowest. r²SCAN relaxed 13 forms, and the lowest that kept both leads' crystals whole is given. The faces, their orientation and the repeat were chosen, and the foreign atoms were kept at the join and from forming a gas's molecules, so their loss wasn't tried.", "resistance": "Landauer transmission at zero bias between two semi-infinite perfect crystals, from plane-wave PAW DFT in our DFT code, in r²SCAN, PBEsol and LAK (the meta-GGA of Lebeda, Aschebrock and Kümmel), all on one structure. The junction's potential comes from a slab of 160 atoms, with about 15 Å or more of each crystal, k-points that span 38 Å or more, a Gaussian smearing of 0.1 eV and no search for lower electronic states. Each crystal's potential comes from a bulk run of its own. The plane waves fade out smoothly around 450 eV in r²SCAN, 390 eV in PBEsol and 570 eV in LAK. The conductance per area, G, is averaged over the electrons' energies at 300 K, with the atoms at rest, and is summed over 100 inequivalent k-points in r²SCAN, on a fixed mesh of 14×14. With G₁ and G₂ the perfect crystals' ballistic conductances, the specific resistance is 1/G − (1/G₁ + 1/G₂)/2, a formula that takes the arriving electrons' directions to be randomised. 1 fΩ m² is 10⁻¹⁵ Ω m².", "adhesion": "The work of separation is the least that was found for a cut at the join, with the foreign atoms free to take any place on either face, so a fast crack may need more. The leads' atoms only relax after each such move, though that can rebuild a face. None comes from or goes to the bulk on parting, so the faces keep any vacancies of the join. The potentials relaxed 698 partings, and r²SCAN their best 6. Those came from two independent searches, whose works differed by 0.01 J/m² (0.9%). They tried other places for the foreign atoms only in cuts that ran among them or within about a plane of the nearest, though then from any depth, and only relaxed the other cuts. Each half keeps the stack's plane lattice, and was shaken and relaxed by r²SCAN, with no other search for reconstructions. The energies are single points with 32 k-points and 0.15 eV of smearing, extrapolated to none, each with a search for lower electronic states, which tries other magnetic orders in r²SCAN only. PBEsol and RPBE use r²SCAN's structures, scaled evenly to their own mean volume of the two leads."}, "checks_and_errors": {"resistance": "This method missed its lab check. On sharp joins of 27 pairs of elemental metals, the main method differed from the resistances measured in cold, mostly sputtered multilayers by a factor of 1.8 on average, with 16 too high, and several off by over threefold. A magnet counted by a quarter of the sum of its two spins' resistances. Without the 4 pairs that mix most in those samples the mean factor was 1.6. Where two pairs' measurements differ by over 75%, it ordered them rightly 83% of the time. Through a layer of h-BN it was many orders of magnitude under the one measurement, whose transferred sheet may not have been in clean contact. We found no usable measurement for a conducting liner, a residue or a compound's join. As a second code, SIESTA with TBtrans repeated 88 of our smaller junctions in PBEsol, on the same structures and by the same formula. Of those, 53 had a liner or residue, and 81 were drawn at random. It gave no result on 2 more. It hadn't finished 2 more. Our DFT code's whole resistance differed from SIESTA's by a median 1.9%, and by at most 17%.", "adhesion": "Works of adhesion missed our lab check, on 12 similar pairs, nearly all with Cu. Clean cells at 0 K differed from the measurements, most of which were made hot, by 99% of their size on average (10 too high).", "our_tests_of_these_stacks": "In 12 stacks, longer leads with refined k-points moved the resistance by under 4%, but by 9% through graphene. In eight, denser k-points moved the work by under 1%. The structure is far less sure. Nearly tied forms have differed twofold in resistance. In ten such joins a repeat of 1.6 to 2 times the area, with nearly the same amount, changed the resistance by a median 11% and by up to 33%. It changed the work by a median 11% and by up to 43%, except that the weakest join's doubled. Those changes include any misses of the searches. In 12 drawn at random, a search of twice the effort from another seed ended over 0.01 J/m² lower twice and higher twice, by up to 0.09 J/m² (about 4% of a typical work). ", "limits": "A join with foreign atoms is in the lowest form that was found with the conductors' faces free to rearrange, and not as a process would leave it. Leads of one conductor are aligned or twinned, so their clean join has no ordinary grain boundary and little or no resistance, whereas two conductors' has its own. The repeat is too small for wide islands. Semilocal functionals can make an oxide or a halide conduct too well."}, "layers_in_r²SCAN": {"lower Mo": {"crystal": "bcc", "surface_cells": 8, "principal_strains_in_the_plane_percent": [0.0, 0.0], "strain_along_the_normal_percent": 0.0}, "Cl": {"atoms": {"Cl": 4}, "atoms_per_nm2": 7.1, "range_of_their_heights_A": 0.85}, "upper Mo": {"crystal": "bcc", "surface_cells": 8, "principal_strains_in_the_plane_percent": [0.0, 0.0], "strain_along_the_normal_percent": 0.0, "least_angle_between_its_closest_rows_and_those_of_the_crystal_below_deg": 0}, "the_conductor's_atoms_at_the_join_beyond_two_perfect_faces": -4}, "resistance": {"by_method": {"r²SCAN": {"specific_resistance_fOhm_m2": 1.2, "conductance_per_fOhm_m2": 0.4845, "perfect_crystal's_ballistic_conductance_per_fOhm_m2": 1.16, "percent_of_channels_reflected": 58.1, "change_in_the_resistance_on_every_other_k_point_percent": 2.2}, "PBEsol": {"specific_resistance_fOhm_m2": 1.11, "conductance_per_fOhm_m2": 0.5142, "perfect_crystal's_ballistic_conductance_per_fOhm_m2": 1.19, "percent_of_channels_reflected": 56.9, "change_in_the_resistance_on_every_other_k_point_percent": 1.6}, "LAK": {"specific_resistance_fOhm_m2": 1.31, "conductance_per_fOhm_m2": 0.4538, "perfect_crystal's_ballistic_conductance_per_fOhm_m2": 1.12, "percent_of_channels_reflected": 59.4, "change_in_the_resistance_on_every_other_k_point_percent": 1.4}}, "range_across_methods_as_percent_of_their_mean": 16.7, "what_it_adds_to_a_via_of_10_by_10_nm_in_r²SCAN_ohm": 12.0}, "adhesion": {"the weakest cut": {"work_of_separation_J_m2": {"r²SCAN": 1.37, "PBEsol": 1.81, "RPBE": 0.74}, "Cl_atoms_on_each_half": {"lower": 3, "upper": 1}, "outer_layers_of_each_relaxed_half_ending_at_its_face": {"lower": "8 Mo / 4 Mo / 1 Cl / 2 Cl", "upper": "8 Mo / 8 Mo / 1 Cl"}, "work_functions_of_the_parted_faces_in_r²SCAN_eV": {"lower half": 4.89, "upper half": 4.52}}}, "other_low_forms": [{"r²SCAN_energy_over_the_given_form_J_m2": 0.005, "the_conductor's_atoms_at_the_join_beyond_two_perfect_faces": 4, "r²SCAN_specific_resistance_fOhm_m2": 1.2}, {"r²SCAN_energy_over_the_given_form_J_m2": 0.09, "r²SCAN_specific_resistance_fOhm_m2": 1.25}], "with_copper_for_comparison": {"Cu(111) | about 7.5 Cl atoms per nm² | Cu(111)": {"specific_resistance_fOhm_m2": {"r²SCAN": 3.69, "PBEsol": 2.92, "LAK": 4.34}, "work_of_separation_J_m2": {"r²SCAN": 0.26, "PBEsol": 0.26}}}, "bonds_and_charges_in_r²SCAN": {"Cl": {"its_atoms": {"Cl": {"atoms": 4, "mean_bader_charge_e": -0.74}}, "their_neighbours": {"Cl-Cl": {"shortest_A": 2.9}, "Cl-Mo": {"shortest_A": 2.4, "within_2.96_A": {"for_each_atom": 3.8, "mean_A": 2.5}}}, "the_leads'_atoms_within_its_range_of_heights": {"Mo": {"atoms": 4, "mean_bader_charge_e": 0.22}}, "the_leads'_atoms_that_it_touches_beyond_that_range": {"Mo": {"atoms": 10, "mean_bader_charge_e": 0.11}}}, "the leads' deeper relaxed planes": {"lower Mo": {"Mo": {"atoms": 16, "mean_bader_charge_e": 0.02}}, "upper Mo": {"Mo": {"atoms": 11, "mean_bader_charge_e": 0.05}}}, "net_bader_charge_e_per_nm2": {"Cl": -5.3}}, "notes": ["From the bottom up, the repeat's layers of atoms around the Cl are 8 Mo / 8 Mo / 4 Cl + 4 Mo (over 0.9 Å) / 8 Mo / 8 Mo, with 2.2, 2.4, 2.4 and 2.2 Å between their mean heights. The plane there that the fewest bonds between the leads' atoms cross has 41% as many as in the lower crystal, counting a bond as fading from 2.81 to 3.14 Å."], "structure": {"about": "The relaxed slab. Its first 16 atoms and its next 16 are perfect crystal, which the lower and the upper lead continue.", "cell_A": [[7.7178, 0.0, 0.0], [2.5726, 7.2764, 0.0], [0.0, 0.0, 36.0]], "atoms_A": [["Mo", 5.145, 3.638, 8.728], ["Mo", 5.145, 6.367, 8.728], ["Mo", 2.573, 1.819, 8.728], ["Mo", 2.573, 4.548, 8.728], ["Mo", 0.0, 0.0, 8.728], ["Mo", 7.718, 2.729, 8.728], ["Mo", 7.718, 5.457, 8.728], ["Mo", 5.145, 0.91, 8.728], ["Mo", 6.432, 4.548, 6.5], ["Mo", 3.859, 0.0, 6.5], ["Mo", 3.859, 2.729, 6.5], ["Mo", 3.859, 5.457, 6.5], ["Mo", 1.286, 0.91, 6.5], ["Mo", 1.286, 3.638, 6.5], ["Mo", 9.004, 6.367, 6.5], ["Mo", 6.432, 1.819, 6.5], ["Mo", 6.379, 4.593, 24.526], ["Mo", 6.379, 1.865, 24.526], ["Mo", 8.952, 6.412, 24.526], ["Mo", 8.952, 3.684, 24.526], ["Mo", 1.234, 0.955, 24.526], ["Mo", 3.806, 5.503, 24.526], ["Mo", 3.806, 2.774, 24.526], ["Mo", 3.806, 0.045, 24.526], ["Mo", 7.665, 5.503, 26.754], ["Mo", 7.665, 2.774, 26.754], ["Mo", 7.665, 0.045, 26.754], ["Mo", 2.52, 4.593, 26.754], ["Mo", 2.52, 1.865, 26.754], ["Mo", 5.093, 6.412, 26.754], ["Mo", 5.093, 3.684, 26.754], ["Mo", 5.093, 0.955, 26.754], ["Mo", 1.296, 0.964, 15.383], ["Mo", 1.337, 3.609, 15.386], ["Mo", 9.015, 6.409, 15.386], ["Mo", 6.441, 1.83, 15.405], ["Mo", 6.485, 4.521, 15.358], ["Mo", 3.848, 0.052, 15.326], ["Mo", 3.911, 2.72, 15.374], ["Mo", 3.861, 5.474, 15.354], ["Mo", 2.569, 1.826, 13.178], ["Mo", 2.58, 4.554, 13.187], ["Mo", 0.001, 0.009, 13.211], ["Mo", 7.718, 2.73, 13.173], ["Mo", 7.73, 5.447, 13.184], ["Mo", 5.133, 0.899, 13.193], ["Mo", 5.145, 3.624, 13.189], ["Mo", 5.132, 6.352, 13.186], ["Mo", 3.859, 2.729, 10.957], ["Mo", 3.862, 5.464, 10.967], ["Mo", 1.294, 0.913, 10.954], ["Mo", 1.292, 3.643, 10.948], ["Mo", 9.006, 6.368, 10.955], ["Mo", 6.439, 1.82, 10.956], ["Mo", 6.437, 4.553, 10.953], ["Mo", 3.864, 0.001, 10.956], ["Mo", 7.552, 2.65, 17.735], ["Mo", 7.601, 0.151, 17.729], ["Mo", 5.213, 3.532, 17.709], ["Mo", 5.181, 0.959, 17.723], ["Mo", 3.844, 2.765, 20.08], ["Mo", 3.861, 0.007, 20.167], ["Mo", 6.437, 4.583, 20.089], ["Mo", 6.391, 1.868, 20.068], ["Mo", 8.961, 6.467, 20.109], ["Mo", 8.938, 3.748, 20.102], ["Mo", 1.214, 1.017, 20.136], ["Mo", 3.823, 5.494, 20.122], ["Mo", 5.103, 3.683, 22.274], ["Mo", 5.077, 0.947, 22.289], ["Mo", 7.673, 5.494, 22.316], ["Mo", 7.662, 2.774, 22.31], ["Mo", 7.652, 0.046, 22.296], ["Mo", 2.53, 4.597, 22.298], ["Mo", 2.517, 1.876, 22.303], ["Mo", 5.073, 6.401, 22.297], ["Cl", 7.057, 5.855, 17.359], ["Cl", 1.792, 4.03, 17.743], ["Cl", 2.724, 1.144, 18.212], ["Cl", 4.156, 5.715, 17.743]]}, "run_times": ["r²SCAN relaxation of a bulk crystal, in our DFT code (1 atoms): 4 s on 8 vCPUs (AMD EPYC).", "r²SCAN relaxation of the bulk crystals on their common plane lattice, in our DFT code (1 atoms): 9 s on 16 vCPUs (AMD EPYC).", "search for the stack's forms with the learned potentials PET-MAD-XS and PET-MAD, 4 runs (80 to 88 atoms): 943 to 3,159 s each on 16 vCPUs (AMD EPYC, Intel Xeon).", "r²SCAN relaxation of the stack, in our DFT code, 13 runs (79 to 89 atoms): 19 to 37 s each on one H200.", "r²SCAN single point of a strained bulk crystal, in our DFT code (1 atoms): 15 s on 16 vCPUs (AMD EPYC).", "r²SCAN single point, in our DFT code, 4 runs (47 to 88 atoms): 26 to 44 s each on one H200.", "search for the weakest cut with the learned potentials PET-MAD-XS and PET-MAD, 2 runs (80 atoms): 116 to 140 s each on 16 vCPUs (AMD EPYC, Intel Xeon).", "r²SCAN relaxation of one of the parted halves, in our DFT code, 6 runs (42 to 47 atoms): 9 to 18 s each on one H200.", "r²SCAN relaxation of one of the parted halves, in our DFT code, 6 runs (33 to 38 atoms): 39 to 86 s each on 16 vCPUs (AMD EPYC).", "PBEsol relaxation of a bulk crystal, in our DFT code (1 atoms): 6 s on 8 vCPUs (AMD EPYC).", "PBEsol single point, in our DFT code, 2 runs (47 to 80 atoms): 13 to 26 s each on one H200.", "RPBE relaxation of a bulk crystal, in our DFT code (1 atoms): 6 s on 8 vCPUs (AMD EPYC).", "RPBE single point, in our DFT code, 2 runs (47 to 80 atoms): 17 to 20 s each on one H200.", "r²SCAN single point, in our DFT code (33 atoms): 369 s on 16 vCPUs (AMD EPYC).", "PBEsol single point, in our DFT code (33 atoms): 132 s on 16 vCPUs (AMD EPYC).", "RPBE single point, in our DFT code (33 atoms): 189 s on 16 vCPUs (AMD EPYC).", "r²SCAN transmission in our DFT code, 3 runs (160 to 168 atoms): 63 to 67 s each on one H200.", "PBEsol transmission in our DFT code (160 atoms): 65 s on one H200.", "LAK transmission in our DFT code (160 atoms): 80 s on one H200."]}